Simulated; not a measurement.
{"formula": "Y5BiSb4", "space_group": "Immm", "property": "optical response and colour of a metal", "method": {"name": "r²SCAN+rVV10", "program": "dft", "known_error": "In our tests on 21 metals, its reflectance near 633 nm missed the measured one by 4 percentage points in the median, but by 19 to 28 in copper, TiN and AuAl₂, and in an earlier test by 38 in VN."}, "notes": ["The spectrum is that of independent particles, without local fields or spin–orbit coupling. The free electrons' damping isn't calculated, but taken as 0.1 eV. The transitions between bands are smeared by 0.1 eV, and their lifetimes, which would smooth peaks and dips, are left out.", "A reflectance is a flat surface's at normal incidence, and the colour is that of its mirror reflection in daylight. They and ε are means over polarisations. The film is free-standing and has that mean ε, and the sunlight is AM1.5G. The sphere is far smaller than the wavelength, and a value for a range is a mean over photon energy.", "The lowest plasmon is taken as the first energy at which ε₁ rises through zero with an ε₂ under 2, or under 5 if that zero is sharp. The strongest peak of energy loss can lie far higher. Over 8 eV ε₁ often grazes zero, so the plasmon can be many eV wide, and another zero could have counted. Its energy hasn't been tested against measurement."], "values": {"unscreened_plasma_energy_of_free_electrons_eV": 2.22, "polarisation_of_plasmon_and_onset": "none, as they are those of the mean ε", "lowest_plasmon_eV": 14.96, "interband_onset_eV": null, "reflectance_percent": {"450 nm": 39, "550 nm": 39, "633 nm": 40, "650 nm": 40}, "permittivity_at_633_nm": {"ε1": 8.5, "ε2": 12}, "interband_ε2": {"0.5 eV": 2.8, "0.75 eV": 0.6, "1 eV": 8.1, "1.25 eV": 15, "1.5 eV": 14, "2 eV": 12, "3 eV": 11, "5 eV": 10}, "colour_CIELAB": {"L*": 69, "a*": 0, "b*": 0, "C*": 1}, "sunlight_absorbed_by_an_opaque_piece_percent": 60, "daylight_through_a_10_nm_film_percent": 35, "width_of_hyperbolic_range_eV": 0.0, "absorption_of_a_small_sphere_in_water_um2_per_um3": {"400 to 700 nm": 12, "700 to 1350 nm": 4.4}, "mean_interband_ε2_from_800_to_2500_nm": 8.3}, "structure": {"cell": {"a": 4.387, "b": 6.202, "c": 21.942}, "sites": [["Y", "2a", 0, 0, 0], ["Y", "4i", 0, 0, 0.1996], ["Y", "4i", 0, 0, 0.3978], ["Bi", "2d", 0.5, 0, 0.5], ["Sb", "4j", 0.5, 0, 0.1], ["Sb", "4j", 0.5, 0, 0.2991]], "relaxed_in": "r²SCAN+rVV10", "starting_structure": "a calculated one from the Alexandria database"}, "ground_state": {"method": "r²SCAN+rVV10", "program": "dft", "energy_above_hull_meV_per_atom": 1, "magnetic_order": "none"}, "notes_on_the_results": {"notes": ["The mean ε₁ first rises through zero at 0.56 eV, but with an ε₂ of 4.6 that is too damped to count as a plasmon. With such a loss a zero counts only if its width is under a fifth of its energy, and this one's width is 0.13 eV, which depends on the assumed damping. The lowest zero that is sharp, or has little loss, is the plasmon at 14.96 eV.", "Up to 8 eV, the mean ε₂ of the transitions between bands has local peaks of 15 at 1.3 eV and 8.9 at 6.9 eV. It is already over 1 at 0.3 eV, the lowest energy that is looked at, so no onset is given. A clear window, in which it stays under 1 just above the plasmon, is looked for only where the plasmon lies under 5 eV.", "Between 0.5 and 5 eV, a small sphere of it in water absorbs with its most prominent peak at 0.53 eV, where its cross-section for each volume is 9.6 μm² per μm³ and ε is −1.8 + 5.3i for the polarisation that absorbs most. By 5 eV that cross-section has risen further, to 51. The sphere's plasmon needs ε₁ near −3.5 and a small ε₂."]}, "run_times": {"this_property": ["r²SCAN+rVV10 single point with independent-particle optics (10 atoms, 240 k-points, 120-point k-mesh for the optics, 173 bands, k·p interpolation between the k-points): 54 s on 16 vCPUs (AMD EPYC)."]}}